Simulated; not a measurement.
{"material": "Gd₃Si₅ on AlSb(110)", "family": "semiconductors under one contact", "design": {"semiconductor": "AlSb", "face": "(110)", "contact": "Gd3Si5"}, "name": "Gd₃Si₅ on AlSb(110)", "semiconductor": "AlSb", "semiconductor_face": "(110)", "contact": "Gd3Si5", "contact_structure": "AlB₂ type with ordered vacancies", "contact_space_group": "P-62m", "spin": "none, so any magnetic order is left out", "terminating_element": null, "segregated_element": null, "method": "Periodic cells of alternating semiconductor and contact, each with two interfaces and its own orientation of the contact, which takes the strain. The learned potential PET-MAD chose each cell's endings and arrangement. Our DFT code then relaxed all but the semiconductor's middle in r²SCAN (PAW, 480 eV). A barrier joins r²SCAN's Fermi level to the bulk's HSE06 band edges through the electrostatic potential in that middle, with spin–orbit coupling in the valence edge. It and the interface energy are means of the cell's two interfaces. The interface energy is against the bulk semiconductor and the strained contact, whose strain energy is the learned potential's, at the chemical potentials given, which are in the middle of any range that is left free, and against the pure element for any added atoms. That with no reservoir has each cell at the potentials that favour it least, of those that the two crystals allow. A relaxation has settled once its forces are under 0.12 eV/Å and the next step promises under 0.03 eV, or once they are under 0.35 eV/Å and two steps have gained under 0.03 eV.", "check_against_measurements": {"summary": "The calculated electron barriers were compared with 84 published values, for cleanly laid metals and a few silicides on 16 semiconductors, and their difference between two semiconductors under one contact was 0.42 eV off (root mean square), or 0.38 eV without two partly finished cases. Diamond, SiC, GaN and ZnO were then set aside, as their barriers had been 0.6 to 1.2 eV off in separate checks of changing the contact, and on the other eleven it was 0.30 eV off, against 0.58 eV for predicting none, with barriers that were 0.16 eV too low on average, and nearly 0.4 eV on ZnS, ZnTe and CdTe. The difference between two contacts on one III–V crystal was worse than predicting none, and so was that between two nitrides or other such compounds on Si or Ge. On Ge, counting a later comparison, six of the seven contacts that were calculated under 0.35 eV measure 0.49 to 0.60. The ordered alloys, InAs, GaSb, AlSb, AlP, BP, BAs, BeTe, CdSe, the polar faces of CdS, compound contacts on any of these but Si and Ge, hole barriers, interface energies and the effect of changing the face are unchecked.", "properties": {"electron barrier": {"bar": "missed, with an error in a change of 0.42 eV, against a bar of 0.40 and 1.50 for predicting no change, once two partly finished cases are counted", "least_change_taken_as_resolved": "0.45 eV"}}, "failed": {"a barrier's change between two contacts on one III–V crystal": "an error in a change of 0.22 eV, against a bar of 0.40 and 0.17 for predicting no change", "a barrier's change between two nitrides or other such compounds on Si or Ge": "an error in a change of 0.36 eV, against a bar of 0.40 and 0.26 for predicting no change"}}, "known_limit": "Where our DFT code holds a lanthanide's 4f shell in the core, it uses pslibrary's PAW files with an added f projector. That projector was set by agreement with VASP, so a repeat in VASP isn't wholly independent.", "notes": ["the 4f electrons of Gd are held in the core, as for a trivalent atom", "every interface is clean and at 0 K; the search lets the outer 3 to 4 Å of each crystal mix, which for a reactive metal can take up most or all of the contact, as that may be only 11 Å thick", "the search is short and can miss the lowest arrangement, and the barriers have no image lowering or band bending", "the k-mesh is shifted to leave out the zone's centre, so states at a band's very edge aren't sampled; a negative barrier means that the Fermi level lies in the band, and its size is rough", "VASP supplied the band edges' small steps from the k-mesh to the true extrema, and the spin–orbit shift", "the learned potential was given Y in place of Gd"], "caution": "Some of these results are doubtful; see the notes after them.", "electron_barrier_eV": 0.82, "hole_barrier_eV": 0.75, "hse06_band_gap_eV": 1.57, "interface_energy_J_per_m2": 0.05, "interface_energy_with_no_reservoir_J_per_m2": 0.82, "values_are": "means over the cells", "cells_without_a_result": 0, "barrier_standard_error_eV": 0.14, "barrier_standard_error_is": "from the 0.14 eV by which such a contact's cells usually scatter", "chemical_potentials_against_the_elements_eV": {"Al": -0.27, "Sb": -0.27, "Gd": -0.98, "Si": -0.59}, "cells": [{"contact_face": "(11-20)", "contact_strains_percent": [6.5, 4.5], "area_angstrom2": 108.0, "formula": "Al45Gd34Sb47Si40", "electron_barrier_eV": 0.82, "hole_barrier_eV": 0.75, "interface_energy_J_per_m2": 0.05, "k_mesh": [4, 2, 1], "largest_force_eV_per_angstrom": 0.112, "relaxation_settled": true, "thickest_mixed_layer_angstrom": 3.1, "contact_atoms": 74, "contact_atoms_over_3.6_angstrom_from_the_semiconductors": 47, "structure_from_the_learned_potential": {"lattice_angstrom": [[8.74, 0.0, 0.0], [0.0, 12.361, 0.0], [-0.01, -3.14, 40.422]], "species": ["Si", "Si", "Gd", "Gd", "Gd", "Gd", "Si", "Si", "Si", "Si", "Si", "Si", "Si", "Gd", "Si", "Gd", "Al", "Gd", "Gd", "Gd", "Gd", "Sb", "Sb", "Sb", "Al", "Gd", "Gd", "Al", "Sb", "Sb", "Sb", "Sb", "Al", "Al", "Sb", "Al", "Al", "Sb", "Sb", "Al", "Al", "Sb", "Al", "Al", "Al", "Al", "Sb", "Sb", "Sb", "Sb", "Al", "Al", "Al", "Al", "Sb", "Sb", "Sb", "Sb", "Al", "Al", "Al", "Al", "Sb", "Sb", "Sb", "Sb", "Al", "Al", "Al", "Al", "Sb", "Sb", "Sb", "Sb", "Al", "Al", "Al", "Al", "Sb", "Sb", "Sb", "Sb", "Al", "Al", "Al", "Al", "Sb", "Sb", "Sb", "Sb", "Al", "Al", "Sb", "Sb", "Sb", "Sb", "Al", "Al", "Al", "Al", "Sb", "Sb", "Al", "Al", "Sb", "Sb", "Sb", "Sb", "Sb", "Sb", "Al", "Al", "Gd", "Gd", "Al", "Al", "Gd", "Gd", "Gd", "Gd", "Gd", "Gd", "Si", "Si", "Si", "Si", "Si", "Si", "Si", "Si", "Si", "Si", "Gd", "Gd", "Gd", "Gd", "Gd", "Gd", "Si", "Si", "Si", "Si", "Si", "Si", "Si", "Si", "Si", "Si", "Gd", "Gd", "Gd", "Gd", "Gd", "Gd", "Si", "Si", "Si", "Si", "Si", "Si", "Si", "Si", "Si", "Si", "Gd", "Gd"], "cartesian_positions_angstrom": [[2.182, 7.616, -15.981], [6.553, 7.838, -15.872], [4.442, 9.893, -16.474], [8.664, 9.892, -16.47], [4.37, 5.423, -16.391], [8.737, 5.425, -16.391], [6.553, 11.853, -15.238], [6.554, 3.368, -15.197], [2.187, 3.412, -15.2], [2.184, 12.022, -15.175], [2.186, 9.646, -14.612], [6.554, 5.481, -14.099], [6.555, 9.703, -14.127], [4.368, 7.641, -13.749], [2.185, 5.572, -13.946], [8.729, 7.635, -13.738], [6.554, 1.407, -13.608], [0.087, 3.574, -13.152], [4.284, 3.574, -13.151], [0.069, 11.557, -13.104], [4.298, 11.554, -13.105], [2.186, 1.361, -12.169], [2.172, 9.07, -12.044], [6.531, 7.76, -11.582], [6.562, 5.147, -11.532], [2.203, 6.166, -10.983], [6.556, 1.789, -10.562], [2.186, 2.721, -9.926], [8.675, 4.282, -9.91], [4.446, 4.268, -9.908], [4.594, 11.229, -9.892], [8.52, 11.227, -9.894], [6.555, 9.434, -9.589], [2.187, 10.004, -9.58], [2.19, 7.742, -7.888], [4.399, 6.085, -7.745], [8.722, 6.086, -7.746], [6.562, 7.674, -7.617], [2.185, 1.508, -7.569], [4.441, 0.101, -7.542], [8.669, 0.098, -7.543], [6.558, 1.662, -7.574], [2.185, 3.09, -5.463], [2.185, 9.27, -5.463], [6.555, 3.09, -5.463], [6.555, 9.27, -5.463], [0.0, 10.816, -5.463], [0.0, 4.635, -5.463], [4.37, 10.816, -5.463], [4.37, 4.635, -5.463], [4.37, 6.18, -3.278], [4.37, 0.0, -3.278], [0.0, 6.18, -3.278], [0.0, 0.0, -3.278], [2.185, 1.545, -3.278], [2.185, 7.725, -3.278], [6.555, 1.545, -3.278], [6.555, 7.725, -3.278], [6.555, 9.27, -1.092], [6.555, 3.09, -1.092], [2.185, 9.27, -1.092], [2.185, 3.09, -1.092], [4.37, 4.635, -1.092], [4.37, 10.816, -1.092], [0.0, 4.635, -1.092], [0.0, 10.816, -1.092], [0.0, 0.0, 1.092], [0.0, 6.18, 1.092], [4.37, 0.0, 1.092], [4.37, 6.18, 1.092], [6.555, 7.725, 1.092], [6.555, 1.545, 1.092], [2.185, 7.725, 1.092], [2.185, 1.545, 1.092], [2.185, 3.09, 3.278], [2.185, 9.27, 3.278], [6.555, 3.09, 3.278], [6.555, 9.27, 3.278], [0.0, 10.816, 3.278], [0.0, 4.635, 3.278], [4.37, 10.816, 3.278], [4.37, 4.635, 3.278], [4.37, 6.18, 5.463], [4.37, 0.0, 5.463], [0.0, 6.18, 5.463], [0.0, 0.0, 5.463], [2.185, 1.545, 5.463], [2.185, 7.725, 5.463], [6.555, 1.545, 5.463], [6.555, 7.725, 5.463], [6.553, 9.313, 7.581], [2.182, 9.319, 7.574], [4.366, 4.579, 7.606], [8.737, 4.58, 7.603], [8.738, 10.833, 7.653], [4.37, 10.832, 7.652], [2.179, 3.036, 7.725], [6.551, 3.037, 7.72], [8.736, 6.171, 9.717], [4.369, 6.173, 9.717], [6.552, 7.785, 9.789], [2.181, 7.785, 9.776], [4.369, 0.047, 9.789], [8.727, 0.05, 9.79], [2.183, 1.55, 9.994], [6.547, 1.562, 9.988], [8.737, 4.321, 11.772], [4.366, 4.322, 11.771], [4.369, 10.966, 11.986], [8.722, 10.967, 11.986], [2.175, 9.386, 12.091], [6.545, 9.362, 12.122], [2.178, 6.353, 12.466], [6.55, 6.324, 12.476], [6.552, 2.756, 12.559], [2.183, 2.769, 12.55], [8.743, 8.762, 14.389], [4.344, 8.761, 14.389], [8.721, 0.401, 14.474], [4.364, 0.401, 14.474], [8.752, 4.528, 14.917], [4.333, 4.528, 14.916], [2.174, 2.43, 15.131], [6.544, 2.473, 15.125], [2.174, 10.743, 15.216], [6.545, 10.721, 15.235], [6.546, 6.521, 15.346], [2.176, 6.636, 15.327], [2.17, 0.374, 16.525], [6.541, 0.394, 16.495], [2.172, 8.73, 16.51], [6.543, 8.689, 16.497], [8.716, 10.73, 17.56], [4.369, 10.729, 17.559], [8.758, 6.884, 17.59], [4.326, 6.881, 17.59], [8.697, 2.249, 17.564], [4.383, 2.248, 17.564], [2.174, 4.499, 18.14], [6.544, 4.78, 17.179], [2.174, 8.965, 18.871], [6.545, 8.788, 18.857], [2.176, 0.073, 18.903], [6.546, 0.188, 18.872], [2.173, 6.546, 19.606], [6.543, 6.379, 19.477], [2.172, 2.475, 19.607], [6.542, 2.55, 19.596], [8.775, 4.503, 20.627], [4.31, 4.506, 20.631], [8.716, 0.566, 20.833], [4.369, 0.564, 20.833], [8.745, 8.505, 20.82], [4.34, 8.508, 20.82], [2.177, 10.724, 21.417], [6.547, 10.736, 21.452], [2.176, 2.72, 21.999], [6.546, 2.794, 22.01], [2.176, 6.325, 21.998], [6.548, 5.768, 22.107], [2.173, 0.398, 22.869], [6.543, 0.36, 22.881], [2.174, 8.692, 22.878], [6.544, 8.694, 22.817], [8.715, 10.696, 23.926], [4.372, 10.697, 23.928]]}, "structure_relaxed_in_r2scan": {"lattice_angstrom": [[8.74, 0.0, 0.0], [0.0, 12.361, 0.0], [-0.003, -3.162, 40.72]], "species": ["Si", "Si", "Gd", "Gd", "Gd", "Gd", "Si", "Si", "Si", "Si", "Si", "Si", "Si", "Gd", "Si", "Gd", "Al", "Gd", "Gd", "Gd", "Gd", "Sb", "Sb", "Sb", "Al", "Gd", "Gd", "Al", "Sb", "Sb", "Sb", "Sb", "Al", "Al", "Sb", "Al", "Al", "Sb", "Sb", "Al", "Al", "Sb", "Al", "Al", "Al", "Al", "Sb", "Sb", "Sb", "Sb", "Al", "Al", "Al", "Al", "Sb", "Sb", "Sb", "Sb", "Al", "Al", "Al", "Al", "Sb", "Sb", "Sb", "Sb", "Al", "Al", "Al", "Al", "Sb", "Sb", "Sb", "Sb", "Al", "Al", "Al", "Al", "Sb", "Sb", "Sb", "Sb", "Al", "Al", "Al", "Al", "Sb", "Sb", "Sb", "Sb", "Al", "Al", "Sb", "Sb", "Sb", "Sb", "Al", "Al", "Al", "Al", "Sb", "Sb", "Al", "Al", "Sb", "Sb", "Sb", "Sb", "Sb", "Sb", "Al", "Al", "Gd", "Gd", "Al", "Al", "Gd", "Gd", "Gd", "Gd", "Gd", "Gd", "Si", "Si", "Si", "Si", "Si", "Si", "Si", "Si", "Si", "Si", "Gd", "Gd", "Gd", "Gd", "Gd", "Gd", "Si", "Si", "Si", "Si", "Si", "Si", "Si", "Si", "Si", "Si", "Gd", "Gd", "Gd", "Gd", "Gd", "Gd", "Si", "Si", "Si", "Si", "Si", "Si", "Si", "Si", "Si", "Si", "Gd", "Gd"], "cartesian_positions_angstrom": [[2.176, 7.463, -15.887], [6.548, 7.654, -15.754], [4.419, 9.832, -16.592], [8.677, 9.829, -16.592], [4.365, 5.406, -16.538], [8.731, 5.408, -16.538], [6.549, 11.774, -15.314], [6.549, 3.406, -15.305], [2.179, 3.488, -15.335], [2.179, 11.838, -15.321], [2.177, 9.519, -14.702], [6.548, 5.585, -14.267], [6.548, 9.631, -14.184], [4.359, 7.626, -13.723], [2.179, 5.606, -14.01], [8.732, 7.624, -13.712], [6.549, 1.39, -13.75], [0.09, 3.573, -13.252], [4.268, 3.569, -13.251], [0.089, 11.521, -13.181], [4.268, 11.522, -13.179], [2.176, 1.393, -12.185], [2.175, 9.173, -12.072], [6.53, 7.695, -11.492], [6.548, 5.114, -11.664], [2.201, 6.174, -11.069], [6.565, 1.859, -10.621], [2.181, 2.727, -9.928], [8.692, 4.325, -9.941], [4.425, 4.304, -9.932], [4.559, 11.224, -9.886], [8.548, 11.221, -9.885], [6.552, 9.466, -9.569], [2.185, 9.955, -9.552], [2.187, 7.753, -7.834], [4.387, 6.086, -7.763], [8.726, 6.089, -7.762], [6.555, 7.673, -7.609], [2.183, 1.5, -7.566], [4.454, 0.098, -7.549], [8.654, 0.097, -7.548], [6.555, 1.668, -7.582], [2.185, 3.09, -5.463], [2.185, 9.27, -5.463], [6.555, 3.09, -5.463], [6.555, 9.27, -5.463], [0.0, 10.816, -5.463], [0.0, 4.635, -5.463], [4.37, 10.816, -5.463], [4.37, 4.635, -5.463], [4.37, 6.18, -3.278], [4.37, 0.0, -3.278], [0.0, 6.18, -3.278], [0.0, 0.0, -3.278], [2.185, 1.545, -3.278], [2.185, 7.725, -3.278], [6.555, 1.545, -3.278], [6.555, 7.725, -3.278], [6.555, 9.27, -1.092], [6.555, 3.09, -1.092], [2.185, 9.27, -1.092], [2.185, 3.09, -1.092], [4.37, 4.635, -1.092], [4.37, 10.816, -1.092], [0.0, 4.635, -1.092], [0.0, 10.816, -1.092], [0.0, 0.0, 1.092], [0.0, 6.18, 1.092], [4.37, 0.0, 1.092], [4.37, 6.18, 1.092], [6.555, 7.725, 1.092], [6.555, 1.545, 1.092], [2.185, 7.725, 1.092], [2.185, 1.545, 1.092], [2.185, 3.09, 3.278], [2.185, 9.27, 3.278], [6.555, 3.09, 3.278], [6.555, 9.27, 3.278], [0.0, 10.816, 3.278], [0.0, 4.635, 3.278], [4.37, 10.816, 3.278], [4.37, 4.635, 3.278], [4.37, 6.18, 5.463], [4.37, 0.0, 5.463], [0.0, 6.18, 5.463], [0.0, 0.0, 5.463], [2.185, 1.545, 5.463], [2.185, 7.725, 5.463], [6.555, 1.545, 5.463], [6.555, 7.725, 5.463], [6.553, 9.363, 7.545], [2.183, 9.369, 7.539], [4.368, 4.608, 7.606], [8.738, 4.607, 7.607], [8.736, 10.872, 7.643], [4.37, 10.872, 7.643], [2.183, 3.045, 7.754], [6.553, 3.048, 7.749], [8.733, 6.285, 9.664], [4.369, 6.285, 9.664], [6.551, 7.883, 9.739], [2.181, 7.881, 9.722], [4.37, 0.04, 9.83], [8.731, 0.039, 9.83], [2.181, 1.552, 10.051], [6.551, 1.565, 10.051], [8.734, 4.317, 11.522], [4.363, 4.318, 11.522], [4.37, 10.907, 11.996], [8.727, 10.907, 11.996], [2.178, 9.364, 12.083], [6.548, 9.345, 12.112], [2.178, 6.308, 12.36], [6.549, 6.275, 12.368], [6.548, 2.876, 12.608], [2.178, 2.872, 12.571], [8.754, 8.689, 14.391], [4.341, 8.689, 14.391], [8.723, 0.39, 14.496], [4.371, 0.391, 14.497], [8.8, 4.422, 14.694], [4.294, 4.422, 14.695], [2.176, 2.326, 15.056], [6.546, 2.437, 15.141], [2.177, 10.679, 15.314], [6.547, 10.676, 15.301], [6.547, 6.466, 15.28], [2.177, 6.58, 15.287], [2.177, 0.335, 16.57], [6.547, 0.357, 16.545], [2.177, 8.606, 16.529], [6.547, 8.565, 16.516], [8.703, 10.667, 17.62], [4.39, 10.667, 17.62], [8.745, 6.692, 17.622], [4.348, 6.692, 17.622], [8.712, 2.266, 17.635], [4.38, 2.265, 17.635], [2.176, 4.416, 18.381], [6.547, 4.429, 16.806], [2.176, 8.806, 18.875], [6.546, 8.681, 18.852], [2.176, 0.052, 18.942], [6.546, 0.229, 18.894], [2.177, 6.528, 19.715], [6.547, 6.359, 19.623], [2.176, 2.362, 19.724], [6.546, 2.556, 19.672], [8.782, 4.43, 20.784], [4.31, 4.429, 20.786], [8.725, 0.491, 20.928], [4.366, 0.492, 20.929], [8.726, 8.442, 20.906], [4.365, 8.441, 20.906], [2.175, 10.646, 21.676], [6.545, 10.658, 21.695], [2.174, 2.557, 22.091], [6.545, 2.516, 22.069], [2.175, 6.353, 22.076], [6.545, 6.45, 22.015], [2.175, 0.32, 23.035], [6.545, 0.284, 23.065], [2.174, 8.618, 23.022], [6.545, 8.666, 23.044], [8.703, 10.627, 24.113], [4.388, 10.626, 24.113]]}}], "notes_on_the_results": {"notes": ["in its cell the two crystals have mixed, so the interface isn't abrupt: the barrier there is that of the mixed layer found, and not of the contact's own crystal and face, and the interface energy includes the heat of that reaction, as far as this thin cell and short search let it go", "the search could add or remove atoms at the chemical potentials given, as if from a reservoir, and the interface energy includes what that gained; had the two crystals been their only source, with pure elements left over, the same cells would give 0.82 J/m², or less if those elements reacted in turn"]}, "run_times": ["structure search with the learned potential PET-MAD (166 atoms): 523 s on 16 vCPUs (Intel Xeon).", "r²SCAN relaxation in our DFT code (166 atoms): 1,728 s on 16 vCPUs (AMD EPYC).", "r²SCAN single point in our DFT code (166 atoms): 1,489 s on 16 vCPUs (AMD EPYC)."]}